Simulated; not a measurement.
{"formula": "HfMnCo2", "space_group": "Fm-3m", "property": "relaxed structure and formation energy", "method": {"name": "r²SCAN", "program": "dft", "known_error": "On magnetic metals in our tests, it missed measured formation enthalpies by 0.08 eV per atom and volumes by 2% on average. Its competing phases and elements may have used one too. Put on one zero, their energies agreed within 0.13 meV per atom in nine of ten, but about one magnetic run in fifty ended in another state."}, "notes": ["A learned potential took the relaxation's first steps, and DFT finished it. No distortion of lower symmetry was looked for, except any that an order of spins or orbitals brings, so the crystal may be unstable against one.", "The values with spin–orbit coupling rest on a further run, with no atom moved and the spins started along c. All the others leave it out.", "The hull is built from a list of measured and predicted phases of these elements, in the same method. Most of those were relaxed by a learned potential and then loosely by DFT, which in a few left the potential's cell as it was.", "In our tests the cohesive energies of 22 transition metals missed by 0.4 eV per atom on average, and a compound carries its elements' errors in proportion.", "The states at the Fermi level are averaged over about 0.1 eV.", "The formation energy is relative to hcp Hf, antiferromagnetic δ-Mn (lower in r²SCAN than its usual form) and ferromagnetic fcc Co (lower in r²SCAN than its usual form).", "Our list of phases has no other structure of this formula, so none was compared.", "r²SCAN puts the magnetic metals Cr, Fe and Co too low in energy beside many of their compounds, so one that has been made can seem unstable, most of all where that element is among its competing phases. In our tests, the formation energies of CoSb, Co₂P, Zr₂Co, HfCo₂, FeGe, FeSi and Cr₃Si lay about 0.1 to 0.2 eV per atom above measured ones, but those of Pt's alloys with Cr or Fe (CrPt₃, FePt, FePt₃ and Fe₃Pt) lay about as far below.", "r²SCAN can give a metal moments that are too large, or that the real one lacks, and can choose the wrong order."], "structure": {"cell": {"a": 6.04}, "sites": [["Hf", "4a", 0, 0, 0], ["Mn", "4b", 0.5, 0.5, 0.5], ["Co", "8c", 0.25, 0.25, 0.25]], "relaxed_in": "r²SCAN", "before_relaxation": {"source": "a calculated one from the Alexandria database", "space_group": "Fm-3m", "cell": {"a": 6.041}, "sites": [["Hf", "4a", 0, 0, 0], ["Mn", "4b", 0.5, 0.5, 0.5], ["Co", "8c", 0.25, 0.25, 0.25]]}}, "values": {"formation_energy_eV_per_atom": -0.338, "energy_above_hull_meV_per_atom": 0, "cohesive_energy_eV_per_atom": 5.1, "band_gap_eV": 0.0, "states_at_fermi_level_per_eV_per_atom": 0.38, "unenhanced_sommerfeld_coefficient_mJ_per_K2_per_mol_of_atoms": 0.9, "density_g_per_cm3": 10.59, "volume_Å3_per_atom": 13.77, "magnetic_order": "ferromagnetic", "kind_of_order_is_decided_in_this_method": true, "net_moment_μB_per_formula_unit": 5.13, "formation_energy_with_spin_orbit_eV_per_atom": -0.346, "band_gap_with_spin_orbit_eV": 0.0, "states_at_fermi_level_with_spin_orbit_per_eV_per_atom": 0.38, "dimensions_of_bonding": 3, "is_polar": false, "nearest_neighbours_Å": {"Hf–Co": 2.62, "Mn–Co": 2.62}, "neighbours": {"Hf": "8 Co at 2.62 Å and 6 Mn at 3.02 Å", "Mn": "8 Co at 2.62 Å and 6 Hf at 3.02 Å", "Co": "4 Mn at 2.62 Å, 4 Hf at 2.62 Å and 6 Co at 3.02 Å"}, "lowest_mixture_of_other_formulas": [{"formula": "HfCo", "space_group": "Pm-3m", "share_of_atoms": 0.4, "formation_energy_eV_per_atom": -0.412, "structure_is_from": "the Materials Project"}, {"formula": "Mn2Co", "space_group": "I4/mmm", "share_of_atoms": 0.3, "formation_energy_eV_per_atom": -0.227, "structure_is_from": "our own calculations"}, {"formula": "HfMnCo4", "space_group": "F-43m", "share_of_atoms": 0.3, "formation_energy_eV_per_atom": -0.26, "structure_is_from": "OQMD"}], "energy_above_that_mixture_meV_per_atom": -27}, "notes_on_the_results": {"notes": ["The relaxed crystal is itself among the listed phases, one built by analogy with a form of TiMnCo₂."]}, "run_times": {"relaxation_and_ground_state": ["The learned potential PET-OMat, first guess at the structure, which DFT may not use (4 atoms): 9 s on 4 vCPUs (AMD EPYC).", "r²SCAN single point, 6 runs (spin-polarised): from 5 s (4 atoms, 6×6×6 k-mesh) to 17 s (8 atoms, 512 k-points, light settings) on 4 vCPUs (AMD EPYC), summing to 68 s.", "r²SCAN single point, 3 runs (spin-polarised): from 14 s (8 atoms, 864 k-points) to 31 s (16 atoms, 384 k-points) on 16 vCPUs (AMD EPYC), summing to 62 s.", "r²SCAN relaxation (4 atoms, 9×9×9 k-mesh, spin-polarised, 4 steps): 12 s on 4 vCPUs (AMD EPYC).", "r²SCAN relaxation, 4 runs (spin-polarised): from 11 s (4 atoms, 16×16×16 k-mesh, 4 steps) to 39 s (16 atoms, 180 k-points, 6 steps) on 16 vCPUs (AMD EPYC), summing to 81 s.", "r²SCAN single point, 4 runs (spin-polarised, light settings): from 13 s (4 atoms, 9×9×9 k-mesh) to 88 s (8 atoms, 512 k-points) on 4 vCPUs (AMD EPYC), summing to 2.4 min.", "r²SCAN single point with band energies (4 atoms, 16×16×16 k-mesh, bands at 132 k-points, spin-polarised): 18 s on 4 vCPUs (AMD EPYC).", "r²SCAN single point with density of states (4 atoms, 14×14×14 k-mesh, spin-polarised): 13 s on 4 vCPUs (AMD EPYC).", "r²SCAN+SOC single point with density of states (4 atoms, 14×14×14 k-mesh): 78 s on 16 vCPUs (AMD EPYC).", "Together these used 77 vCPU-minutes."]}}